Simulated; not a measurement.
{"formula": "Tl3Y2NpS6", "space_group": "C2/m", "property": "effective masses", "method": {"name": "r²SCAN+rVV10 without spin–orbit coupling or phonons, as the bare bands' conductivity masses, averaged over each edge's carriers at 300 K", "program": "The DFT code and BoltzTraP2 26.3.1"}, "notes": ["A carrier's mass is the harmonic mean over directions.", "The distance to the next band is the least at one k-point, among the states within 0.1 eV of the edge.", "The masses are averaged over magnetic domains.", "The moments are held in their order, which a real crystal may have lost at 300 K. Another order, even of nearly the same energy, can halve or double a heavy mass.", "In reality an actinide's 5f bands are much changed by spin–orbit coupling and by correlation, which are left out, so the figures for any edge that is made of them are only a rough guide.", "The remaining notes are on the crystal's structure and ground state.", "A partly filled 5f shell has several states in r²SCAN, and a calculation can end in one that is up to 0.1 eV per atom above the lowest, with another gap and another ranking of the magnetic orders.", "The ground state's moments on neptunium are the spins alone, without the orbital moments that spin–orbit coupling brings. The real moments on neptunium, and their order, may be quite different, or they may vanish.", "r²SCAN puts the filled 5f levels of neptunium too high and the empty ones too low, so the real gap may be much wider than r²SCAN's.", "With spin–orbit coupling a gap in r²SCAN+rVV10 is usually too narrow, so it needn't be nearer the real one than the gap without.", "r²SCAN+rVV10 can choose the wrong magnetic order, or give one to a crystal that really has none."], "caution": "Some of these results are doubtful; see the notes after them.", "structure": {"cell": {"a": 6.995, "b": 12.112, "c": 7.785, "beta": 107.41}, "sites": [["Tl", "2a", 0, 0, 0], ["Tl", "4g", 0, 0.3343, 0], ["Y", "4h", 0, 0.1667, 0.5], ["Np", "2d", 0, 0.5, 0.5], ["S", "4i", 0.2272, 0, 0.7001], ["S", "8j", 0.2368, 0.3302, 0.7013]], "relaxed_in": "r²SCAN+rVV10", "starting_structure": "a calculated one from the Alexandria database"}, "values": {"electron_mass_mₑ": 1.2, "electron_masses_by_direction_mₑ": {"at 3° from the normal to the ab plane": 0.87, "at 3° from a": 1.5, "along b": 1.6}, "electron_density_of_states_mass_mₑ": 3.2, "effective_density_of_conduction_states_at_300_K_per_cm3": 1.4e+20, "distance_to_the_next_conduction_band_of_its_spin_eV": 0.03, "hole_mass_mₑ": 6.8, "hole_masses_by_direction_mₑ": {"at 2° from a": 4.1, "along b": 5.9, "at 2° from the normal to the ab plane": 41}, "hole_density_of_states_mass_mₑ": 6.9, "effective_density_of_valence_states_at_300_K_per_cm3": 4.5e+20, "distance_to_the_next_valence_band_of_its_spin_eV": 0.0}, "ground_state": {"method": "r²SCAN+rVV10", "program": "dft", "energy_above_hull_meV_per_atom": 4, "magnetic_order": "antiferromagnetic"}, "notes_on_the_results": {"notes": ["The magnetic cell is twice as large as the crystal's primitive cell. That folds the bands, so the next band can be the same one, brought from another wavevector.", "A check of the slopes at some points suggests that the interpolation makes the holes about 8% too heavy."], "on_the_method": {"known_error": "We have no test on magnets or on bands as narrow as its holes', whose masses depend strongly on the functional, and whose real carriers often hop as small polarons."}}, "run_times": {"this_property": ["r²SCAN+rVV10 single point with band energies, 7 runs (24 atoms, 90 k-points, spin-polarised): from 3.5 min (bands at 320 k-points) to 18 min (bands at 266 k-points) on 16 vCPUs, summing to 48 min.", "BoltzTraP2, band interpolation and Boltzmann transport (24 atoms, 24 bands, 667 irreducible k-points): 32 s on 4 vCPUs (Intel Xeon).", "Together these used 13 vCPU-hours."]}}